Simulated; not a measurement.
{"step": "N2H4* → NH2NH* + H*", "covered_by": "C6H6*, 3 in the cell, or 1.7 a nm²", "abbreviations": {"C6H6": "benzene, C6H6"}, "face": "Mo(110)", "about": "Part of a network of reactions for the thermal atomic layer deposition of Mo on itself. The slab was cut from the crystal at rev-vdW-DF2's lattice (a = 3.149 Å), and is 6.7 Å thick, with its lowest 50% of atoms held. In rev-vdW-DF2's tests of this slab with Cl, CO and an adatom, a finer k-mesh than the energies' moved an energy of adsorption by up to 0.03 eV (1.5%), a wider cell (where the site was the same) by 0.02 eV (0.8%), and more held layers by 0.02 eV (0.9%), where the percentages are of those energies' mean size. ", "method": "Plane-wave PAW DFT in our DFT code. rev-vdW-DF2 made the structures and vibrations, from starts that learned potentials proposed, and r²SCAN+rVV10, optB88-vdW and RPBE are single points on those structures. optB88-vdW is close kin to rev-vdW-DF2, so their agreement shows little. RPBE has no dispersion, so it binds large fragments too weakly, to the slab and to each other. A star marks what is adsorbed. Energies are electronic, with no zero-point energy unless they say so. PET-MAD ran with D3 dispersion. The slab is Mo100, with its lowest 50 atoms held, in a cell of 1.75 nm² by 22.5 Å, with a dipole correction. Its k-mesh is 2×2 shifted for structures and 3×3 for energies, which are extrapolated from a Gaussian smearing of 0.2 eV. Each energy had a search for lower electronic states. rev-vdW-DF2's also tested for a magnet, and the other methods have spin only where it found one. In a bond or a structure the slab's atoms are marked (s) and the layer's (l), and z is from the slab's highest atom under the layer alone. Atoms count as bonded within 1.22 times the sum of their covalent radii plus 0.1 Å, and hollows of different stacking aren't told apart. Wavenumbers are with the slab held still, so by the reduced mass the stretch of a bond to one of its atoms is too low, by up to about half where that atom is much the lighter. The layer is held still too, so the stretch of a heavy atom's bond to one of its light atoms can be several times too low. The layer's copies are spectators, and whatever the equation names is added to them. Every structure has that same count, which stay whole on the slab but are arranged anew, and its energy is taken against the layer alone, as its own search arranged it, which needn't be the lowest way. What is added can squeeze the spectators into the rest of a small cell, which can cost more than on a wide face at this coverage. Only a metal atom that is added, bare or in a complex, may bond to spectators, and not if one of its ligands is their like. Any other bond to one counts as another species, and so as another step. Whether such a layer would form, or last at a process's temperature, isn't tested here. Each reactant and product is at its lowest found, in a cell of its own with the whole layer.", "the_layer_alone_in_rev-vdW-DF2": {"copies_by_their_bonds": {"C to 1 Mo (×3); C to 2 Mo (×2); C to 3 Mo": 3}}, "search": "The learned potential PET-MAD began 18 scans and 40 guesses with the bonds half made, tried tops in 112 further arrangements of the spectators, and refined the lowest. DFT tried 3 of its lowest paths, and a lower one may exist. Moves between sites, of the spectators too, are taken to be faster than the step.", "known_errors": ["Against 15 barriers of small molecules on Ru, Rh, Ir and NiAl, derived from measurements (three are those of functionals that match molecular beams, one of them RPBE), the mean absolute error was 0.41 eV (46% of the mean size) in rev-vdW-DF2, 0.50 (55%) in r²SCAN+rVV10, 0.35 (39%) in optB88-vdW and 0.16 (18%) in RPBE. On average rev-vdW-DF2 put the 7 from the gas 0.56 eV (77%) too low, the 5 splittings on the surface 0.29 eV (31%) too low and the 3 recombinations 0.28 eV (22%) too high. In rev-vdW-DF2, 29 differences between them of over 0.2 eV (0.87 on average) were 58% off, and 86% had the right sign. So rev-vdW-DF2 missed our pass mark (0.2 eV and 25%, with differences under 50% off and 85% right in sign). RPBE met it. Trends between faces are barely tested. No measured case had a halogen, a precursor or a large ligand, or was on Mo or a silicide.", "That check is of clean faces. Among spectators only two values were checked, water's binding among O on Ru and CO's barrier to burning among O on Rh (with 0.44 of a layer, against the measured 0.5), and the mean absolute error was 0.18 eV (20% of the mean size) in rev-vdW-DF2, 0.33 (37%) in r²SCAN+rVV10, 0.18 (21%) in optB88-vdW and 0.27 (30%) in RPBE. These are too few for a pass.", "A lower arrangement may exist. A fragment that is no step's reactant has seldom had such a start.", "Of 161 random states and tops on covered faces, a search twice as long from another seed found one lower by over 0.1 eV for 29 (18%), by 1.12 eV at most, and only a higher one for 25. It found one for 1 of the 2 that had none.", "In 14 random cases with no spin in the narrower cells, VASP's r²SCAN+rVV10 gave the saddles' heights over their two ends within 0.008 eV of this program's on average (1.0% of their mean size), and 0.04 eV at worst."], "outcome": "The top is a saddle that was converged on DFT's forces, with a negative curvature along its mode. DFT relaxations from its two sides gave the structures before and after it. Those could stop at 0.05 eV/Å, so either may be a shelf and no true minimum.", "top_above_the_reactants_eV": {"covered": {"rev-vdW-DF2": 0.49, "r²SCAN+rVV10": 0.48, "optB88-vdW": 0.54, "RPBE": 0.59, "range": "0.11 eV, 21% of their mean size (0.06 eV without RPBE)"}, "clean": {"rev-vdW-DF2": 0.58, "r²SCAN+rVV10": 0.59, "optB88-vdW": 0.63, "RPBE": 0.69}}, "top_above_the_free_molecule_eV": {"covered": {"rev-vdW-DF2": -0.89, "r²SCAN+rVV10": -0.98, "optB88-vdW": -0.83, "RPBE": 0.18, "range": "1.16 eV, 161% of their mean size (0.15 eV without RPBE)", "signs": "differ, but only by RPBE's"}, "clean": {"rev-vdW-DF2": -1.15, "r²SCAN+rVV10": -1.29, "optB88-vdW": -1.09, "RPBE": -0.22}}, "top_above_the_products_eV": {"covered": {"rev-vdW-DF2": 1.81, "r²SCAN+rVV10": 1.9, "optB88-vdW": 1.85, "RPBE": 1.71, "range": "0.19 eV, 10% of their mean size (0.09 eV without RPBE)"}, "clean": {"rev-vdW-DF2": 1.83, "r²SCAN+rVV10": 1.93, "optB88-vdW": 1.87, "RPBE": 1.81}}, "reaction_energy_eV": {"covered": {"rev-vdW-DF2": -1.32, "r²SCAN+rVV10": -1.42, "optB88-vdW": -1.31, "RPBE": -1.11, "range": "0.31 eV, 24% of their mean size (0.11 eV without RPBE)", "signs": "agree"}, "clean": {"rev-vdW-DF2": -1.25, "r²SCAN+rVV10": -1.34, "optB88-vdW": -1.24, "RPBE": -1.12}}, "rise_of_the_top_from_the_clean_face_eV": {"rev-vdW-DF2": 0.26, "r²SCAN+rVV10": 0.3, "optB88-vdW": 0.26, "RPBE": 0.4, "range": "0.14 eV, 46% of their mean size (0.04 eV without RPBE)", "signs": "agree"}, "rates": {"about": "By transition-state theory, at kT/h over the highest in free energy of the top and the two sides, with no tunnelling, diffusion or count of equivalent paths. Where two fragments meet, a constant is per site, and is to be multiplied by both coverages. The adsorbate's atoms vibrate harmonically on a rigid slab, with imaginary modes and those under 50 cm⁻¹ raised to that, which understates the entropy of what is loosely bound. They leave out the layer's own vibrations and the entropy of its arrangements.", "°C": [200, 300, 400], "forward": {"rev-vdW-DF2_zero_point_change_to_the_top_eV": -0.16, "rev-vdW-DF2_prefactor_over_the_top_at_300_°C_per_s": "3.3e+12", "log10_rate_constant_per_s": {"rev-vdW-DF2": [9.0, 9.6, 10.1], "r²SCAN+rVV10": [9.1, 9.7, 10.2], "optB88-vdW": [8.4, 9.2, 9.7], "RPBE": [7.9, 8.7, 9.3], "range": [1.2, 1.0, 0.9], "range_without_RPBE": [0.7, 0.5, 0.5]}}, "backward": {"rev-vdW-DF2_zero_point_change_to_the_top_eV": -0.03, "rev-vdW-DF2_prefactor_over_the_top_at_300_°C_per_s": "1.5e+13", "log10_rate_constant_per_s": {"rev-vdW-DF2": [-5.9, -2.5, -0.1], "r²SCAN+rVV10": [-6.9, -3.3, -0.8], "optB88-vdW": [-6.3, -2.9, -0.4], "RPBE": [-4.8, -1.6, 0.6], "range": [2.1, 1.7, 1.4], "range_without_RPBE": [1.0, 0.8, 0.7]}}, "from_the_gas": {"about": "Of an ideal gas that is trapped at every collision, and then either leaves or takes this step, on 15 sites a nm². It assumes a free way to where the path begins, which may be a ready hole in the layer, so the real chance may be orders of magnitude lower.", "collisions_per_site_and_s_at_10_Pa": [14000.0, 13000.0, 12000.0], "log10_chance_per_collision_if_the_way_in_is_free": {"rev-vdW-DF2": [0.0, 0.0, 0.0], "r²SCAN+rVV10": [0.0, 0.0, 0.0], "optB88-vdW": [0.0, 0.0, 0.0], "RPBE": [-5.3, -5.1, -4.9], "range": [5.3, 5.1, 4.9], "range_without_RPBE": [0.0, 0.0, 0.0]}}}, "in_rev-vdW-DF2": {"apart": {"N2H4*": "N to 1 Mo (×2)", "H*": "H to 3 Mo", "NH2NH*": "N to 2 Mo; N to 1 Mo"}, "along_the_path": {"before": {"eV_against_the_top_on_the_structures_mesh": -0.44, "parting_N1–H3_Å": 1.03, "bonded": "N to 1 Mo (×2)"}, "top": {"eV_against_the_top_on_the_structures_mesh": 0.0, "parting_N1–H3_Å": 1.29, "bonded": "N to 2 Mo; H to 1 Mo; N to 1 Mo"}, "after": {"eV_against_the_top_on_the_structures_mesh": -1.81, "parting_N1–H3_Å": 2.84, "bonded": "N to 2 Mo; H to 3 Mo; N to 1 Mo"}}, "at_the_top": {"bonds_to_the_slab_Å": {"N1–Mo(s)": [2.23, 2.5], "H3–Mo(s)": [1.93], "N4–Mo(s)": [2.31]}, "own_bonds_Å": {"N1–H2": 1.03, "N1–H3": 1.29, "N1–N4": 1.47, "N4–H5": 1.03, "N4–H6": 1.03}, "bader_charge_e": -0.35, "bader_charges_e": {"N1": -0.74, "H2": 0.35, "H3": 0.06, "N4": -0.73, "H5": 0.34, "H6": 0.37}, "work_function_eV": {"the_layer_alone": 3.73, "with_it": 3.41}, "wavenumbers_cm-1": "1159i 149 193 264 309 413 527 752 852 992 1038 1207 1268 1503 1520 3186 3209 3333", "to_the_nearest_spectators_Å": ["H5–H(l) 2.14", "H2–H(l) 2.28", "H3–H(l) 3.35"], "structure_Å": "N1 0.00 0.00 1.75; H2 -0.05 0.59 2.59; H3 1.23 -0.35 1.57; N4 -0.40 -1.38 2.03; H5 0.23 -1.81 2.73; H6 -1.37 -1.35 2.38; Mo(s) -1.15 0.57 -0.07; Mo(s) 1.56 0.45 -0.16; Mo(s) -0.25 -2.12 -0.15; H(l) 0.33 -3.94 2.63; H(l) 1.93 1.72 2.55; H(l) 4.47 0.31 2.10"}}, "notes": ["Some of the clean face's values are from a cell of another width."], "doubts": ["The barrier to getting through the layer from the gas has no estimate here, and may be what limits this step."], "run_times": ["a search for a fragment's layers with the learned potential PET-MAD (172 atoms): 2,164 s on 16 vCPUs (Intel Xeon).", "anneals by molecular dynamics, and relaxations with a learned potential, and not DFT (136 atoms): 90 s on one shared H100.", "relaxations with a learned potential, and not DFT (136 atoms): 2 s on one shared H100.", "rev-vdW-DF2 relaxation of a slab in our DFT code, 4 runs (136 atoms): 226 to 452 s each on 16 vCPUs (AMD EPYC).", "rev-vdW-DF2 single point on a slab in our DFT code, with a search for lower electronic states, 4 runs (136 to 142 atoms): 117 to 1,660 s each on 16 vCPUs (AMD EPYC, Intel Xeon).", "a search for a fragment's poses with the learned potential PET-MAD (106 atoms): 119 s on 16 vCPUs (AMD EPYC).", "a search for a step's saddles with the learned potential PET-MAD, 2 runs (106 to 142 atoms): 512 to 1,717 s each on 16 vCPUs (AMD EPYC).", "a search for a fragment's poses among spectators with the learned potential PET-MAD (142 atoms): 375 s on 16 vCPUs (AMD EPYC).", "rev-vdW-DF2 search for a saddle and its ends in our DFT code, with the learned potential PET-MAD choosing the steps (142 atoms): 3,510 s on 16 vCPUs (Intel Xeon).", "r²SCAN+rVV10 single point on a slab in our DFT code, with a search for lower electronic states, 2 runs (136 to 142 atoms): 258 to 299 s each on 16 vCPUs (AMD EPYC).", "optB88-vdW single point on a slab in our DFT code, with a search for lower electronic states, 2 runs (136 to 142 atoms): 139 to 295 s each on 16 vCPUs (AMD EPYC, Intel Xeon).", "RPBE single point on a slab in our DFT code, with a search for lower electronic states, 2 runs (136 to 142 atoms): 91 to 123 s each on 16 vCPUs (AMD EPYC).", "rev-vdW-DF2 force constants of an adsorbate by finite differences in our DFT code (142 atoms): 2,042 s on 16 vCPUs (Intel Xeon)."]}